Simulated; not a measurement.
{"formula": "Pt5GaP", "space_group": "P4/mmm", "property": "surface energy and work function", "of": {"face": "(0 0 1)", "termination": "half a plane of P, with 2 Pt at 1.44 Å beneath it as cut"}, "method": {"name": "r²SCAN on a slab", "program": "dft", "known_error": "In our r²SCAN tests, work functions were 0.2 eV too low on average and up to 0.7 (37 faces of 16 crystals), and five elements' mean surface energies within 21% of measurement; compounds' are untested."}, "notes": ["The surface stress is rough: in our test on one face of a metal, it went from 0.8 to 1.9 N/m with the mesh and the thickness.", "The cut leaves half of one plane on each side, and a face that ends in a whole plane can have very different values.", "The cut breaks 26.1 Pt–P (2.43 Å) and 13.1 Pt–Pt (2.89 Å) bonds per nm², for the two new faces together.", "The slab is bare and stoichiometric. A learned potential (PET-OMat) chose its cut and starting positions, from which r²SCAN relaxed it. A reconstruction may have been missed, and no other thickness was tried.", "The values leave out spin–orbit coupling."], "values": {"surface_energy_J_per_m2": 1.41, "work_function_eV": 5.62, "tensile_surface_stress_averaged_over_directions_N_per_m": 1.9, "outer_atoms_move_out_from_slab_middle_A": {"P": -0.31}}, "structure": {"cell": {"a": 3.913, "c": 6.888}, "sites": [["Pt", "1a", 0, 0, 0], ["Pt", "4i", 0, 0.5, 0.2903], ["Ga", "1c", 0.5, 0.5, 0], ["P", "1b", 0, 0, 0.5]], "relaxed_in": "r²SCAN", "starting_structure": "a calculated one from the Materials Project", "slab": {"atoms": 28, "thickness_A": 13.8, "surface_cell": {"a": 5.53, "b": 5.53, "gamma": 90.0}}}, "ground_state": {"method": "r²SCAN", "program": "dft", "energy_above_hull_meV_per_atom": 0, "magnetic_order": "none"}, "run_times": {"this_property": ["The learned potential PET-OMat, first guess at the structure, which DFT may not use (7 atoms): 11 s on 4 vCPUs (Intel Xeon).", "The learned potential PET-OMat, screening and relaxations of candidate slabs, 3 runs (at most 112 atoms): from 48 s (1 face) to 3.8 min (13 faces) on 16 vCPUs, summing to 5.7 min.", "r²SCAN relaxation in a fixed cell, 5 runs (cell with vacuum): from 31 s (28 atoms, 49 k-points, 4 steps) to 85 s (56 atoms, 30 k-points, 7 steps) on 16 vCPUs, summing to 4.9 min.", "r²SCAN single point, 8 runs: from 13 s (14 atoms, 10×10×10 k-mesh) to 1.9 min (56 atoms, 56 k-points, cell with vacuum) on 16 vCPUs, summing to 6.4 min.", "r²SCAN single point, 2 runs (7 atoms): 37 s (1,904 k-points) and 58 s (1,960 k-points) on 4 vCPUs (AMD EPYC).", "Together these used 4.7 vCPU-hours.", "These runs were for 5 cuts of its faces together."]}}